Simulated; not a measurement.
{"series": "H and F at the O vacancy of amorphous Al₂O₃ in a stack of amorphous Al₂O₃ on amorphous InGaZnO₄, by its depth at interface 1, amorphous InGaZnO₄ under amorphous Al₂O₃", "what_changes": "its depth, and with it the local bonds and strain, which differ from site to site", "about": "These values are gathered from the members' own records, and the series may have further members that aren't given here. A pair of members is compared in the methods that have both. The methods disagree on it if two put it in opposite orders, each by more than any stated margin, and it's otherwise too close to tell if one is within that margin. Signs are counted likewise. A percentage is null where the mean size is within the margin. Agreement between methods doesn't show that they're right.", "quantities": [{"quantity": "the binding energy against the free atoms or radicals, in eV, with the Fermi level at mid-gap in amorphous InGaZnO₄", "methods_and_checks": ["Plane-wave PAW DFT, with waves that fade out about a cutoff of 510 eV and end at 561, the one k-point (¼, ¼, ¼) and 0.01 eV of Gaussian smearing. The meta-GGA r²SCAN and the screened hybrid HSE06 each relaxed all the atoms, at a fixed lattice. The learned potential PET-MAD proposed the forms. Each defect is in its lowest held charge, and a group such as OH is whole unless a note says otherwise. A layer's band edges are calculated apart, in the same functional on a k-mesh, and lined up by the potential at its inner atoms. They are the bulk material's, and lack a thin layer's confinement, though a monolayer's are those of the lone sheet. A crystal's have r²SCAN's shift from spin–orbit coupling, which nothing else has, and a glass's lie in the tails of its bands. Against 10 measured activation energies of H₂'s reaction with dangling bonds and of the H's loss, with zero-point terms, HSE06 was 0.35 eV off on average (16% of their size). That missed our marks, but beat predicting no change between like cases. The others' mean misses were: HISS 0.36 eV (17%), r²SCAN 0.39 eV (18%). At the Si and Ge of a channel, its barriers counted from H₂ in the gas were on average 0.33 eV too low (21%), and its energies to free an H atom 0.48 eV too high (18%). Some of the measured barriers count from H₂ dissolved in the oxide, which could move that first error by 0.1 eV (6%) either way. Those are all in Si, SiGe, SiC or SiO₂, and no other material's, passivant's or step's energy was checked. r²SCAN's anharmonic X–H stretches were on average 2.6% from 12 measured ones, some of them on free surfaces. That failed our check, as it did no better between like cases than predicting no change. Against 10 measured levels of dangling bonds at Si and SiC under SiO₂, HSE06 was 0.58 eV off on average (28% of the gap). That failed our check, as it did no better between like cases than predicting no change. On Si its +1/0 levels were on average 0.31 eV too low (28%), and its 0/−1 levels 0.13 eV too high (12%). On SiC those of a C adatom over a second-layer C, which may not be the measured centre, were 2.01 eV too high (62%). Against 46 measured levels of main-group defects in bulk crystals, placed in the middle of such stacks' channels, HSE06 gave a value for 43, and was 0.13 eV off on average (7% of the gap). That missed our marks, but beat predicting no change between like cases. Against 24 measured levels of transition metals placed likewise, HSE06 was 0.18 eV off on average (13% of the gap). That passed our check. Against 9 measured levels in insulators, which are less surely assigned, HSE06 gave a value for 7, and was 0.54 eV off on average (8% of the insulator's calculated gap), mostly too low. That missed our marks, but beat predicting no change between like cases. Against 36 measured valence offsets at insulators, HSE06 was 0.73 eV off on average (36% of their size), mostly too low. That missed our marks, but beat predicting no change between like cases. HSE06's isotropic hyperfine couplings were a median of 22% from 9 measured ones. That missed our marks, but beat predicting no change between like cases. For amorphous Al₂O₃ on amorphous InGaZnO₄, the HSE06 barrier for holes from amorphous InGaZnO₄ into amorphous Al₂O₃, as a mean over its interfaces, is 1.21 eV (127%) under one laboratory's measurement, and has the opposite sign, so which side's band edge is the higher is probably wrong here."], "members": [{"member": "at a depth of 0.6 Å (O134, which was bonded to three Al)", "note": "At mid-gap HSE06 has the charge +2 when bare, and +2 with the passivant.", "HSE06": 7.84, "HISS": 7.97, "r²SCAN": 8.21}, {"member": "at a depth of 1.2 Å (O101, which was bonded to two Al and one Ga)", "note": "At mid-gap HSE06 has the charge +2 when bare, and +2 with the passivant. Bare: In HSE06's charge +2, +1 and 0 the atoms that have moved or rebonded reach nearly or right across the cell, so that form may need its own periodic images. Bare: In HSE06 these atoms have left their sites in the clean stack, by up to 1.8 Å: in charge +2, +1 and 0, Al178. The energies and levels of such a charge include that rearrangement. Bare: In charge +2 the atoms ended in different forms in HSE06 and r²SCAN, so part of their difference is one of structure. Bare: In HSE06's charge +2, +1 and 0 the stack has rebonded well beyond the defect, and an atom over 5 Å away has moved by over 1 Å. Its energy and levels include that rearrangement. With the passivant: In HSE06 these atoms have left their sites in the clean stack, by up to 1.6 Å: in charge +2, Al178. The energies and levels of such a charge include that rearrangement. With the passivant: In HSE06's charge +2 the stack has rebonded well beyond the defect, and an atom over 5 Å away has moved by over 1 Å. Its energy and levels include that rearrangement. ", "HSE06": 7.03, "HISS": 7.13, "r²SCAN": 7.35}, {"member": "at a depth of 2.0 Å (O122, which was bonded to two Al and one In)", "note": "At mid-gap HSE06 has the charge +2 when bare, and +2 with the passivant. Bare: In charge +2 the atoms ended in different forms in HSE06 and r²SCAN, so part of their difference is one of structure. ", "HSE06": 8.12, "HISS": 8.18, "r²SCAN": 8.49}, {"member": "at a depth of 5.1 Å (O79, which was bonded to four Al)", "note": "At mid-gap HSE06 has the charge +2 when bare, and +2 with the passivant. Bare: In r²SCAN charge +2 lies 0.55 eV lower, by its relaxation alone, once the defect has moved to a site nearby, which isn't counted here.", "HSE06": 8.85, "HISS": 9.13, "r²SCAN": 9.2}], "agreement": {"margin": 0.05, "all methods": {"on_each_member's_sign": {"agree": 4, "disagree": 0}, "on_each_pair's_order": {"agree": 6, "disagree": 0}}, "HISS against HSE06": {"on_each_member's_sign": {"agree": 4, "disagree": 0}, "on_each_pair's_order": {"agree": 6, "disagree": 0}, "mean_difference": 0.143, "mean_absolute_difference_as_percent_of_the_mean_size": 1.8, "mean_absolute_difference_in_changes_between_members_as_percent_of_their_mean_size": 12.0}, "r²SCAN against HSE06": {"on_each_member's_sign": {"agree": 4, "disagree": 0}, "on_each_pair's_order": {"agree": 6, "disagree": 0}, "mean_difference": 0.353, "mean_absolute_difference_as_percent_of_the_mean_size": 4.4, "mean_absolute_difference_in_changes_between_members_as_percent_of_their_mean_size": 3.0}}}, {"quantity": "the energy that passivation takes up, in eV, with atoms exchanged with their elements and the Fermi level at mid-gap in amorphous InGaZnO₄", "methods_and_checks": ["Plane-wave PAW DFT, with waves that fade out about a cutoff of 510 eV and end at 561, the one k-point (¼, ¼, ¼) and 0.01 eV of Gaussian smearing. The meta-GGA r²SCAN and the screened hybrid HSE06 each relaxed all the atoms, at a fixed lattice. The learned potential PET-MAD proposed the forms. Each defect is in its lowest held charge, and a group such as OH is whole unless a note says otherwise. A layer's band edges are calculated apart, in the same functional on a k-mesh, and lined up by the potential at its inner atoms. They are the bulk material's, and lack a thin layer's confinement, though a monolayer's are those of the lone sheet. A crystal's have r²SCAN's shift from spin–orbit coupling, which nothing else has, and a glass's lie in the tails of its bands. Against 10 measured activation energies of H₂'s reaction with dangling bonds and of the H's loss, with zero-point terms, HSE06 was 0.35 eV off on average (16% of their size). That missed our marks, but beat predicting no change between like cases. The others' mean misses were: HISS 0.36 eV (17%), r²SCAN 0.39 eV (18%). At the Si and Ge of a channel, its barriers counted from H₂ in the gas were on average 0.33 eV too low (21%), and its energies to free an H atom 0.48 eV too high (18%). Some of the measured barriers count from H₂ dissolved in the oxide, which could move that first error by 0.1 eV (6%) either way. Those are all in Si, SiGe, SiC or SiO₂, and no other material's, passivant's or step's energy was checked. r²SCAN's anharmonic X–H stretches were on average 2.6% from 12 measured ones, some of them on free surfaces. That failed our check, as it did no better between like cases than predicting no change. Against 10 measured levels of dangling bonds at Si and SiC under SiO₂, HSE06 was 0.58 eV off on average (28% of the gap). That failed our check, as it did no better between like cases than predicting no change. On Si its +1/0 levels were on average 0.31 eV too low (28%), and its 0/−1 levels 0.13 eV too high (12%). On SiC those of a C adatom over a second-layer C, which may not be the measured centre, were 2.01 eV too high (62%). Against 46 measured levels of main-group defects in bulk crystals, placed in the middle of such stacks' channels, HSE06 gave a value for 43, and was 0.13 eV off on average (7% of the gap). That missed our marks, but beat predicting no change between like cases. Against 24 measured levels of transition metals placed likewise, HSE06 was 0.18 eV off on average (13% of the gap). That passed our check. Against 9 measured levels in insulators, which are less surely assigned, HSE06 gave a value for 7, and was 0.54 eV off on average (8% of the insulator's calculated gap), mostly too low. That missed our marks, but beat predicting no change between like cases. Against 36 measured valence offsets at insulators, HSE06 was 0.73 eV off on average (36% of their size), mostly too low. That missed our marks, but beat predicting no change between like cases. HSE06's isotropic hyperfine couplings were a median of 22% from 9 measured ones. That missed our marks, but beat predicting no change between like cases. For amorphous Al₂O₃ on amorphous InGaZnO₄, the HSE06 barrier for holes from amorphous InGaZnO₄ into amorphous Al₂O₃, as a mean over its interfaces, is 1.21 eV (127%) under one laboratory's measurement, and has the opposite sign, so which side's band edge is the higher is probably wrong here."], "members": [{"member": "at a depth of 0.6 Å (O134, which was bonded to three Al)", "note": "At mid-gap HSE06 has the charge +2 when bare, and +2 with the passivant.", "HSE06": -4.8, "HISS": -5.06, "r²SCAN": -5.02}, {"member": "at a depth of 1.2 Å (O101, which was bonded to two Al and one Ga)", "note": "At mid-gap HSE06 has the charge +2 when bare, and +2 with the passivant. Bare: In HSE06's charge +2, +1 and 0 the atoms that have moved or rebonded reach nearly or right across the cell, so that form may need its own periodic images. Bare: In HSE06 these atoms have left their sites in the clean stack, by up to 1.8 Å: in charge +2, +1 and 0, Al178. The energies and levels of such a charge include that rearrangement. Bare: In charge +2 the atoms ended in different forms in HSE06 and r²SCAN, so part of their difference is one of structure. Bare: In HSE06's charge +2, +1 and 0 the stack has rebonded well beyond the defect, and an atom over 5 Å away has moved by over 1 Å. Its energy and levels include that rearrangement. With the passivant: In HSE06 these atoms have left their sites in the clean stack, by up to 1.6 Å: in charge +2, Al178. The energies and levels of such a charge include that rearrangement. With the passivant: In HSE06's charge +2 the stack has rebonded well beyond the defect, and an atom over 5 Å away has moved by over 1 Å. Its energy and levels include that rearrangement. ", "HSE06": -3.99, "HISS": -4.22, "r²SCAN": -4.16}, {"member": "at a depth of 2.0 Å (O122, which was bonded to two Al and one In)", "note": "At mid-gap HSE06 has the charge +2 when bare, and +2 with the passivant. Bare: In charge +2 the atoms ended in different forms in HSE06 and r²SCAN, so part of their difference is one of structure. ", "HSE06": -5.08, "HISS": -5.27, "r²SCAN": -5.3}, {"member": "at a depth of 5.1 Å (O79, which was bonded to four Al)", "note": "At mid-gap HSE06 has the charge +2 when bare, and +2 with the passivant. Bare: In r²SCAN charge +2 lies 0.55 eV lower, by its relaxation alone, once the defect has moved to a site nearby, which isn't counted here.", "HSE06": -5.81, "HISS": -6.22, "r²SCAN": -6.01}], "agreement": {"margin": 0.05, "all methods": {"on_each_member's_sign": {"agree": 4, "disagree": 0}, "on_each_pair's_order": {"agree": 6, "disagree": 0}}, "HISS against HSE06": {"on_each_member's_sign": {"agree": 4, "disagree": 0}, "on_each_pair's_order": {"agree": 6, "disagree": 0}, "mean_difference": -0.272, "mean_absolute_difference_as_percent_of_the_mean_size": 5.5, "mean_absolute_difference_in_changes_between_members_as_percent_of_their_mean_size": 12.0}, "r²SCAN against HSE06": {"on_each_member's_sign": {"agree": 4, "disagree": 0}, "on_each_pair's_order": {"agree": 6, "disagree": 0}, "mean_difference": -0.202, "mean_absolute_difference_as_percent_of_the_mean_size": 4.1, "mean_absolute_difference_in_changes_between_members_as_percent_of_their_mean_size": 3.0}}}]}